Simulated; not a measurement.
{"material": "Li(110) on Ta-ended Ta₂B(001) (CuAl₂ structure)", "family": "metal films on borides", "design": {"metal": "Li(110)", "substrate": "Ta2B(001):Ta"}, "interface": "Li(110) on Ta-ended Ta₂B(001) (CuAl₂ structure)", "metal_structure": "bcc", "model": "A clean film on a clean face, at 0 K. It is strained to a common cell with at least six of its atoms to a layer, and never to a smaller one or a multiple of that, even where the two lattices match, so it usually meets the face at many different sites. The work of adhesion is the work to part them, or twice the metal's surface energy if that is less. The contact angle follows from it by the Young–Dupré equation.", "method": "r²SCAN+rVV10 with PAW at 450 eV, in the DFT code. The learned potential PET-MAD searched for the face's reconstruction and the film's placing, and DFT relaxed the lowest that it found, with the ceramic's lower half held and the film's outer layers rigid. There is no dipole correction. Each material's crystal and surface energy, and an insulator's band edges, were calculated once beforehand, and aren't among this design's timed runs.", "check_against_measurements": {"summary": "The work of adhesion was compared with published wetting, mostly read at second hand (Samsonov 1973, Passerone 2006 and 2007, and others). Nearly all is of liquid drops, whose works were divided by 0.78, the median ratio of the liquids' measured tensions to the calculated surface energies. On 18 pairs, changes were 1.21 J/m² off, against 1.36 for predicting none. All 18 were calculated to wet fully, though 13 were measured at over 90°, perhaps on oxidised faces. Each value is then twice the metal's surface energy, whatever the substrate. With one disputed pair, Cu on TiB₂, the method is no better than predicting no change. The height is unchecked. Those pairs are all on TiB₂, ZrB₂ and HfB₂, so the other borides are unchecked, as are films of Sb, Bi and compounds.", "properties": {"work of adhesion": {"bar": "missed, with an error in a change of 1.21 J/m² where at most 0.45 was allowed, and 55% of signs right where 80% were needed", "least_change_taken_as_resolved": "1.3 J/m²"}}}, "warnings": ["This face's ending names its highest atoms, or an ionic crystal's highest cation, which needn't make up its whole outer plane."], "caution": "Some of these results are doubtful; see the notes after them.", "work_of_adhesion_J_per_m2": 1.1, "work_to_part_J_per_m2": 2.25, "work_to_part_before_sides_relax_J_per_m2": 2.34, "work_to_part_by_PET_MAD_J_per_m2": 1.98, "contact_angle_degrees": 0, "metal_surface_energy_J_per_m2": 0.55, "ceramic_surface_energy_mean_of_both_faces_J_per_m2": 3.34, "first_layer_above_highest_ceramic_atom_angstrom": 2.52, "first_layer_to_nearest_ceramic_atom": {"Li–Ta": {"least_angstrom": 2.91, "mean_angstrom": 3.01}, "Li–B": {"least_angstrom": 3.57, "mean_angstrom": 4.1}}, "in_the_top_angstrom_of_a_cell_of_the_bare_face": "4 Ta", "area_angstrom2": 100.1, "film_principal_strains": [0.018, -0.0402], "angle_as_laid_between_film_shortest_in_plane_bond_and_face_shortest_repeat_degrees": 0.0, "k_mesh": [5, 2, 1], "crystals": ["Ta₂B is indexed in I4/mcm, with a = 5.775 Å, c = 4.853 Å, as DFT relaxed it. It started from the Crystallography Open Database's entry 1511330, which PET-MAD relaxed first."], "structure_relaxed_by_PET_MAD": {"cell_angstrom": [[5.775, 0.0, 0.0], [0.0, 17.326, 0.0], [0.0, 0.0, 28.892]], "elements": ["Ta", "Ta", "Ta", "Ta", "Ta", "Ta", "Ta", "Ta", "Ta", "Ta", "Ta", "Ta", "B", "B", "B", "B", "B", "B", "Ta", "Ta", "Ta", "Ta", "Ta", "Ta", "Ta", "Ta", "Ta", "Ta", "Ta", "Ta", "B", "B", "B", "B", "B", "B", "Ta", "Ta", "Ta", "Ta", "Ta", "Ta", "Ta", "Ta", "Ta", "Ta", "Ta", "Ta", "B", "B", "B", "B", "B", "B", "Ta", "Ta", "Ta", "Ta", "Ta", "Ta", "Ta", "Ta", "Ta", "Ta", "Ta", "Ta", "B", "B", "B", "B", "B", "B", "Li", "Li", "Li", "Li", "Li", "Li", "Li", "Li", "Li", "Li", "Li", "Li", "Li", "Li", "Li", "Li", "Li", "Li", "Li", "Li", "Li", "Li", "Li", "Li", "Li", "Li", "Li", "Li", "Li", "Li", "Li", "Li", "Li", "Li", "Li", "Li", "Li", "Li", "Li", "Li", "Li", "Li", "Li", "Li", "Li", "Li", "Li", "Li"], "positions_angstrom": [[4.765, 15.425, 13.447], [4.766, 3.877, 13.456], [4.77, 9.653, 13.457], [0.99, 13.457, 13.429], [0.972, 1.907, 13.432], [0.967, 7.689, 13.428], [1.911, 16.33, 13.432], [1.936, 4.783, 13.424], [1.936, 10.557, 13.423], [3.891, 12.551, 13.448], [3.868, 1.004, 13.451], [3.873, 6.782, 13.458], [2.889, 14.436, 12.231], [2.887, 2.885, 12.227], [2.888, 8.66, 12.23], [-0.006, 17.324, 12.271], [-0.001, 5.774, 12.277], [0.007, 11.548, 12.267], [1.915, 12.52, 11.02], [1.909, 0.97, 11.023], [1.91, 6.744, 11.022], [4.803, 13.461, 11.022], [4.801, 1.91, 11.023], [4.8, 7.683, 11.025], [3.862, 16.354, 11.022], [3.866, 4.803, 11.024], [3.868, 10.576, 11.023], [0.97, 15.413, 11.021], [0.969, 3.862, 11.021], [0.971, 9.636, 11.02], [-0.001, -0.001, 9.836], [-0.0, 5.775, 9.829], [0.002, 11.55, 9.837], [2.888, 14.437, 9.857], [2.887, 2.887, 9.861], [2.888, 8.661, 9.859], [4.812, 15.401, 8.572], [4.812, 3.85, 8.572], [4.812, 9.626, 8.572], [0.963, 13.475, 8.572], [0.963, 1.925, 8.572], [0.963, 7.7, 8.572], [1.925, 16.363, 8.572], [1.925, 4.812, 8.572], [1.925, 10.588, 8.572], [3.85, 12.513, 8.572], [3.85, 0.963, 8.572], [3.85, 6.738, 8.572], [2.888, 14.438, 7.351], [2.888, 2.888, 7.351], [2.888, 8.663, 7.351], [5.775, 17.325, 7.35], [5.775, 5.775, 7.35], [5.775, 11.55, 7.35], [1.92, 12.518, 6.147], [1.92, 0.968, 6.147], [1.92, 6.743, 6.147], [4.807, 13.47, 6.148], [4.807, 1.92, 6.148], [4.807, 7.695, 6.148], [3.855, 16.358, 6.148], [3.855, 4.808, 6.148], [3.855, 10.583, 6.148], [0.967, 15.405, 6.148], [0.967, 3.854, 6.148], [0.967, 9.63, 6.148], [5.775, 17.325, 5.5], [5.775, 5.774, 5.5], [5.775, 11.55, 5.5], [2.887, 14.438, 5.5], [2.887, 2.888, 5.5], [2.887, 8.663, 5.5], [2.788, 14.35, 15.787], [3.22, 11.381, 15.984], [-0.131, 14.305, 15.99], [0.293, 11.449, 15.78], [2.538, 8.559, 15.822], [3.292, 5.585, 16.011], [5.409, 2.693, 15.988], [5.378, 8.473, 16.015], [0.355, 5.674, 15.795], [2.569, 2.789, 15.805], [2.996, 17.219, 15.992], [5.86, 17.217, 15.775], [4.352, 15.785, 18.449], [4.934, 12.825, 18.465], [1.461, 15.748, 18.428], [2.05, 12.867, 18.41], [3.597, 9.938, 18.51], [4.428, 7.079, 18.508], [5.354, 4.253, 18.497], [0.718, 10.003, 18.448], [1.543, 7.089, 18.428], [2.452, 4.175, 18.516], [3.898, 1.386, 18.471], [1.008, 1.317, 18.436], [3.514, 14.309, 20.936], [4.477, 11.422, 20.936], [0.626, 14.309, 20.936], [1.589, 11.422, 20.936], [2.552, 8.534, 20.936], [3.514, 5.647, 20.936], [4.477, 2.759, 20.936], [5.439, 8.534, 20.936], [0.626, 5.647, 20.936], [1.589, 2.759, 20.936], [2.552, 17.197, 20.936], [5.439, 17.197, 20.936], [4.477, 15.753, 23.392], [5.439, 12.866, 23.392], [1.589, 15.753, 23.392], [2.552, 12.866, 23.392], [3.514, 9.978, 23.392], [4.477, 7.09, 23.392], [5.439, 4.203, 23.392], [0.627, 9.978, 23.392], [1.589, 7.09, 23.392], [2.552, 4.203, 23.392], [3.514, 1.315, 23.392], [0.627, 1.315, 23.392]]}, "structure_relaxed_by_DFT": {"cell_angstrom": [[5.775, 0.0, 0.0], [0.0, 17.326, 0.0], [0.0, 0.0, 28.892]], "elements": ["Ta", "Ta", "Ta", "Ta", "Ta", "Ta", "Ta", "Ta", "Ta", "Ta", "Ta", "Ta", "B", "B", "B", "B", "B", "B", "Ta", "Ta", "Ta", "Ta", "Ta", "Ta", "Ta", "Ta", "Ta", "Ta", "Ta", "Ta", "B", "B", "B", "B", "B", "B", "Ta", "Ta", "Ta", "Ta", "Ta", "Ta", "Ta", "Ta", "Ta", "Ta", "Ta", "Ta", "B", "B", "B", "B", "B", "B", "Ta", "Ta", "Ta", "Ta", "Ta", "Ta", "Ta", "Ta", "Ta", "Ta", "Ta", "Ta", "B", "B", "B", "B", "B", "B", "Li", "Li", "Li", "Li", "Li", "Li", "Li", "Li", "Li", "Li", "Li", "Li", "Li", "Li", "Li", "Li", "Li", "Li", "Li", "Li", "Li", "Li", "Li", "Li", "Li", "Li", "Li", "Li", "Li", "Li", "Li", "Li", "Li", "Li", "Li", "Li", "Li", "Li", "Li", "Li", "Li", "Li", "Li", "Li", "Li", "Li", "Li", "Li"], "positions_angstrom": [[4.808, 15.404, 13.386], [4.804, 3.859, 13.391], [4.806, 9.633, 13.388], [0.962, 13.468, 13.376], [0.95, 1.921, 13.38], [0.95, 7.696, 13.377], [1.922, 16.363, 13.382], [1.936, 4.815, 13.375], [1.935, 10.586, 13.374], [3.87, 12.512, 13.384], [3.854, 0.965, 13.392], [3.864, 6.744, 13.392], [2.889, 14.437, 12.235], [2.886, 2.887, 12.233], [2.887, 8.661, 12.232], [-0.002, 17.325, 12.231], [0.001, 5.774, 12.228], [0.005, 11.549, 12.222], [1.926, 12.514, 10.982], [1.923, 0.963, 10.984], [1.924, 6.738, 10.982], [4.811, 13.474, 10.984], [4.809, 1.923, 10.986], [4.81, 7.698, 10.985], [3.851, 16.361, 10.986], [3.853, 4.81, 10.985], [3.854, 10.585, 10.984], [0.965, 15.401, 10.984], [0.964, 3.85, 10.983], [0.965, 9.624, 10.982], [-0.0, 0.0, 9.817], [0.0, 5.775, 9.816], [0.001, 11.55, 9.819], [2.888, 14.439, 9.812], [2.887, 2.888, 9.813], [2.888, 8.662, 9.812], [4.812, 15.401, 8.572], [4.812, 3.85, 8.572], [4.812, 9.626, 8.572], [0.963, 13.475, 8.572], [0.963, 1.925, 8.572], [0.963, 7.7, 8.572], [1.925, 16.363, 8.572], [1.925, 4.812, 8.572], [1.925, 10.588, 8.572], [3.85, 12.513, 8.572], [3.85, 0.963, 8.572], [3.85, 6.738, 8.572], [2.888, 14.438, 7.351], [2.888, 2.888, 7.351], [2.888, 8.663, 7.351], [5.775, 17.325, 7.35], [5.775, 5.775, 7.35], [5.775, 11.55, 7.35], [1.92, 12.518, 6.147], [1.92, 0.968, 6.147], [1.92, 6.743, 6.147], [4.807, 13.47, 6.148], [4.807, 1.92, 6.148], [4.807, 7.695, 6.148], [3.855, 16.358, 6.148], [3.855, 4.808, 6.148], [3.855, 10.583, 6.148], [0.967, 15.405, 6.148], [0.967, 3.854, 6.148], [0.967, 9.63, 6.148], [5.775, 17.325, 5.5], [5.775, 5.774, 5.5], [5.775, 11.55, 5.5], [2.887, 14.438, 5.5], [2.887, 2.888, 5.5], [2.887, 8.663, 5.5], [2.854, 14.349, 15.8], [3.173, 11.396, 15.992], [-0.046, 14.353, 16.003], [0.251, 11.459, 15.802], [2.581, 8.544, 15.836], [3.288, 5.607, 16.009], [5.42, 2.727, 15.995], [5.435, 8.501, 16.007], [0.363, 5.66, 15.838], [2.56, 2.803, 15.816], [2.964, 17.241, 16.011], [5.844, 17.234, 15.8], [4.358, 15.769, 18.446], [5.026, 12.827, 18.476], [1.47, 15.757, 18.439], [2.144, 12.868, 18.448], [3.633, 9.943, 18.514], [4.418, 7.072, 18.492], [5.33, 4.232, 18.508], [0.748, 10.001, 18.455], [1.534, 7.08, 18.439], [2.438, 4.177, 18.513], [3.818, 1.376, 18.473], [0.928, 1.331, 18.447], [3.502, 14.298, 20.941], [4.464, 11.41, 20.941], [0.614, 14.298, 20.941], [1.577, 11.41, 20.941], [2.539, 8.522, 20.941], [3.502, 5.635, 20.941], [4.464, 2.747, 20.941], [5.427, 8.522, 20.941], [0.614, 5.635, 20.941], [1.577, 2.747, 20.941], [2.539, 17.185, 20.941], [5.427, 17.185, 20.941], [4.464, 15.742, 23.398], [5.427, 12.854, 23.398], [1.577, 15.742, 23.398], [2.539, 12.854, 23.398], [3.502, 9.966, 23.398], [4.464, 7.079, 23.398], [5.427, 4.191, 23.398], [0.614, 9.966, 23.398], [1.577, 7.079, 23.398], [2.539, 4.191, 23.398], [3.502, 1.304, 23.398], [0.614, 1.304, 23.398]]}, "work_of_adhesion_is_capped": "The calculated work to part is larger than the metal's own work of cohesion, so the work of adhesion is the latter. The work to part is the interface's, and a margin of under about 0.1 J/m² doesn't settle which would break first.", "notes_on_the_results": {"warnings": ["The first layer's atoms have moved sideways against one another by 0.7 Å in rms, so that layer has turned or rearranged under the rest of the film, and the results are for that structure. In PET-MAD this placing takes 1.98 J/m² to part, against a median of 1.98 for all 16."]}, "run_times": ["search of a film's placings with PET-MAD (120 atoms): 75 s on 16 vCPUs (AMD EPYC).", "r²SCAN+rVV10 relaxation of a slab, 5 runs (48 to 120 atoms): 71 to 600 s each on 16 vCPUs (AMD EPYC, Intel Xeon)."]}